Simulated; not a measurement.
{"formula": "Gd5Ir2", "space_group": "C2/c", "property": "surface energy and work function", "of": {"face": "(0 0 1)", "termination": "GdIr, with Gd at 0.76 Å beneath it as cut"}, "method": {"name": "r²SCAN on a slab", "program": "dft", "known_error": "In our r²SCAN tests on four faces of Fe and Ni, work functions were 0.25 to 1.0 eV too low, and Fe's mean surface energy matched measurement; other magnets' are untested."}, "notes": ["The slab was started in the crystal's magnetic order, and no other was tried at the face.", "The surface stress is rough: in our test on one face of a metal, it went from 0.8 to 1.9 N/m with the mesh and the thickness.", "The moments are sizes, for each element's outermost atoms, however deep those lie. Each is within a sphere whose radius is about 0.4 of its atom's shortest bond, so a change in that bond at the face changes the value by that alone.", "The cut breaks 16.9 Gd–Gd (3.61 to 3.70 Å) and 11.3 Gd–Ir (2.83 to 2.93 Å) bonds per nm², for the two new faces together.", "The slab is bare and stoichiometric. A learned potential (PET-OMat, with Tb for Gd) chose its cut and starting positions, from which r²SCAN relaxed it. A reconstruction may have been missed, and no other thickness was tried.", "The values leave out spin–orbit coupling.", "The remaining notes are on the crystal's structure and ground state.", "r²SCAN can choose the wrong magnetic order in a metal."], "caution": "Some of these results are doubtful; see the notes after them.", "values": {"surface_energy_J_per_m2": 1.19, "work_function_eV": 3.21, "tensile_surface_stress_averaged_over_directions_N_per_m": 0.9, "outer_atoms_move_out_from_slab_middle_A": {"Gd": -0.14, "Ir": -0.3}, "moment_within_spheres_of_topmost_atoms_μB": {"Gd": 7.17}, "their_moment_within_spheres_in_the_crystal_μB": {"Gd": 7.19}}, "structure": {"cell": {"a": 16.251, "b": 6.543, "c": 7.175, "beta": 97.27}, "sites": [["Gd", "4e", 0, 0.0699, 0.25], ["Gd", "8f", 0.0931, 0.3896, 0.9184], ["Gd", "8f", 0.2167, 0.0703, 0.315], ["Ir", "8f", 0.1129, 0.2119, 0.575]], "relaxed_in": "r²SCAN", "starting_structure": "a calculated one from the Open Quantum Materials Database", "slab": {"atoms": 56, "thickness_A": 14.2, "surface_cell": {"a": 6.54, "b": 16.25, "gamma": 90.0}}}, "ground_state": {"method": "r²SCAN", "program": "dft", "energy_above_hull_meV_per_atom": 0, "magnetic_order": "antiferromagnetic", "kind_of_order_is_decided_in_this_method": false}, "notes_on_the_results": {"notes": ["Another cut of this face, which the learned potential puts about as low or lower, wasn't calculated to the end or failed a check.", "The remaining notes are on the crystal's structure and ground state.", "The magnetic order is undecided, since the lowest states are too close to rank with confidence."]}, "run_times": {"this_property": ["The learned potential PET-OMat, first guess at the structure, which DFT may not use (28 atoms): 9 s on 4 vCPUs (AMD EPYC).", "The learned potential PET-OMat, screening and relaxations of candidate slabs, 3 runs (at most 96 atoms): from 44 s (1 face) to 2.8 min (12 faces) on 16 vCPUs (Intel Xeon), summing to 4.5 min.", "r²SCAN relaxation in a fixed cell, 3 runs (spin-polarised, cell with vacuum): from 3.1 min (56 atoms, 18 k-points, 5 steps) to 8.3 min (28 atoms, 36 k-points, 5 steps) on 16 vCPUs, summing to 16 min.", "r²SCAN relaxation in a fixed cell (56 atoms, 18 k-points, spin-polarised, cell with vacuum, 16 steps): 44 min on 32 vCPUs (Intel Xeon).", "r²SCAN single point, 6 runs (spin-polarised): from 2.0 min (28 atoms, 360 k-points) to 11 min (56 atoms, 36 k-points, cell with vacuum) on 16 vCPUs, summing to 49 min.", "r²SCAN single point (56 atoms, 36 k-points, spin-polarised, cell with vacuum): 15 min on 32 vCPUs (Intel Xeon).", "Together these used 50 vCPU-hours.", "These runs were for 4 cuts of its faces together."]}}